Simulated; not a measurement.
{"series": "A molecule breaks one of a surface atom's bonds (the etchant: H₂O; the proton's relay: none; the surface: α-cristobalite SiO₂(101) with 4.9 single silanols per nm²; the site: 1; the bond: to *O (a back bond); the atom's end groups: F₂; the atom's bonds to the solid: 2; the earlier steps: 1 × HF)", "what_changes": "the reacting element", "about": "These values are gathered from the members' own records, and the series may have further members that aren't given here. A pair of members is compared in the methods that have both. The methods disagree on it if two put it in opposite orders, each by more than any stated margin, and it's otherwise too close to tell if one is within that margin. Signs are counted likewise. A percentage is null where the mean size is within the margin. Agreement between methods doesn't show that they're right.", "quantities": [{"quantity": "the barrier from the lowest earlier minimum on the surface to the saddle, in eV", "methods_and_checks": [{"for": ["Ge", "Ti"], "about": "Plane-wave PAW DFT on slabs in VASP 6.6.1, with no zero-point terms. A learned potential proposed the structures, r²SCAN+rVV10 converged them, and any other method is a single point on those. Where 17 saddles from the same search were set against experiments, mostly for small molecules on silicon and metals, r²SCAN+rVV10's energy from the gas was off by 0.38 eV on average (70% of their mean size), and too low in 16. Against seven measured activation energies of eliminations from silanes, halodisilanes and germanes in the gas, r²SCAN+rVV10 with zero-point terms was off by 0.18 eV on average (8%), and missed our mark on the changes between like reactions (0.28 eV off, or about 100% of their mean size). On those molecules ωB97M-V (7%) and CCSD(T) (5%) met our marks. The highest step of one atom's removal didn't predict the measured activation energies of eight whole etches of Si and SiO₂, and missed our mark. Three of those, all by halogens or their atoms, had a stage for which no path to a stable product was found, and the other five were off by 0.8 eV on average (about 80%). These checks, and any counts of repeated searches, are from calculations in our DFT code, another code. The quickest 26 of 28 steps that were searched afresh in both codes had the same sort of outcome, though in one a search found only a part of the path. Their r²SCAN+rVV10 barriers and other energies differed by a mean 0.018 eV (under 2%), and by at most 0.05 eV but for two reaction energies (0.13 and 0.28 eV), whose searches probably found different products. The other 2 weren't compared. RPBE has no dispersion term, so can put a state that dispersion binds, as it does a large adsorbed molecule, far too high. The methods' agreement is therefore also counted without it. A value “on a cluster” is a hybrid's on the slab, corrected to the named method on a cluster that is cut from it, and so isn't independent of that hybrid's."}, {"for": ["Hf", "Sn", "Zr"], "about": "Plane-wave PAW DFT on slabs in VASP 6.6.1, with no zero-point terms. A learned potential proposed the structures, r²SCAN+rVV10 converged them, and any other method is a single point on those. Where 17 saddles from the same search were set against experiments, mostly for small molecules on silicon and metals, r²SCAN+rVV10's energy from the gas was off by 0.38 eV on average (70% of their mean size), and too low in 16. Against seven measured activation energies of eliminations from silanes, halodisilanes and germanes in the gas, r²SCAN+rVV10 with zero-point terms was off by 0.18 eV on average (8%), and missed our mark on the changes between like reactions (0.28 eV off, or about 100% of their mean size). On those molecules ωB97M-V (7%) and CCSD(T) (5%) met our marks. The highest step of one atom's removal didn't predict the measured activation energies of eight whole etches of Si and SiO₂, and missed our mark. Three of those, all by halogens or their atoms, had a stage for which no path to a stable product was found, and the other five were off by 0.8 eV on average (about 80%). These checks, and any counts of repeated searches, are from calculations in our DFT code, another code. The quickest 26 of 28 steps that were searched afresh in both codes had the same sort of outcome, though in one a search found only a part of the path. Their r²SCAN+rVV10 barriers and other energies differed by a mean 0.018 eV (under 2%), and by at most 0.05 eV but for two reaction energies (0.13 and 0.28 eV), whose searches probably found different products. The other 2 weren't compared. RPBE has no dispersion term, so can put a state that dispersion binds, as it does a large adsorbed molecule, far too high. The methods' agreement is therefore also counted without it."}], "members": [{"member": "Ge", "r²SCAN+rVV10": 0.66, "CCSD(T) on a cluster": 0.76, "HSE06-D3(BJ)": 0.67, "rev-vdW-DF2": 0.6, "RPBE": 0.59, "ωB97M-V on a cluster": 0.75}, {"member": "Hf", "r²SCAN+rVV10": 0.95, "HSE06-D3(BJ)": 0.98, "rev-vdW-DF2": 0.92, "RPBE": 0.92}, {"member": "Sn", "note": "Only a part of the step has a saddle."}, {"member": "Ti", "r²SCAN+rVV10": 0.94, "HSE06-D3(BJ)": 0.93, "rev-vdW-DF2": 0.91, "RPBE": 0.92, "ωB97M-V on a cluster": 0.98}, {"member": "Zr", "note": "The bond may stay as a dative one, so this is an addition across it.", "r²SCAN+rVV10": 0.79, "HSE06-D3(BJ)": 0.79, "rev-vdW-DF2": 0.75, "RPBE": 0.75}], "agreement": {"margin": 0.03, "all methods but CCSD(T) on a cluster and RPBE and ωB97M-V on a cluster": {"on_each_member's_sign": {"agree": 4, "disagree": 0}, "on_each_pair's_order": {"agree": 5, "disagree": 0, "too_close_to_tell": 1}}, "all methods": {"on_each_member's_sign": {"agree": 4, "disagree": 0}, "on_each_pair's_order": {"agree": 5, "disagree": 0, "too_close_to_tell": 1}}, "HSE06-D3(BJ) against r²SCAN+rVV10": {"on_each_member's_sign": {"agree": 4, "disagree": 0}, "on_each_pair's_order": {"agree": 5, "disagree": 0, "too_close_to_tell": 1}, "mean_difference": 0.0075, "mean_absolute_difference_as_percent_of_the_mean_size": 1.5, "mean_absolute_difference_in_changes_between_members_as_percent_of_their_mean_size": 12.7}, "rev-vdW-DF2 against r²SCAN+rVV10": {"on_each_member's_sign": {"agree": 4, "disagree": 0}, "on_each_pair's_order": {"agree": 5, "disagree": 0, "too_close_to_tell": 1}, "mean_difference": -0.04, "mean_absolute_difference_as_percent_of_the_mean_size": 4.8, "mean_absolute_difference_in_changes_between_members_as_percent_of_their_mean_size": 9.8}, "RPBE against r²SCAN+rVV10": {"on_each_member's_sign": {"agree": 4, "disagree": 0}, "on_each_pair's_order": {"agree": 5, "disagree": 0, "too_close_to_tell": 1}, "mean_difference": -0.04, "mean_absolute_difference_as_percent_of_the_mean_size": 4.8, "mean_absolute_difference_in_changes_between_members_as_percent_of_their_mean_size": 15.7}, "ωB97M-V on a cluster against r²SCAN+rVV10": {"on_each_member's_sign": {"agree": 2, "disagree": 0}, "on_each_pair's_order": {"agree": 1, "disagree": 0}, "mean_difference": 0.065, "mean_absolute_difference_as_percent_of_the_mean_size": 8.1, "mean_absolute_difference_in_changes_between_members_as_percent_of_their_mean_size": 17.9}}}, {"quantity": "the largest rise on the whole way from the reactants to the products, any desorption included, in eV", "methods_and_checks": [{"for": ["Ge", "Ti"], "about": "Plane-wave PAW DFT on slabs in VASP 6.6.1, with no zero-point terms. A learned potential proposed the structures, r²SCAN+rVV10 converged them, and any other method is a single point on those. Where 17 saddles from the same search were set against experiments, mostly for small molecules on silicon and metals, r²SCAN+rVV10's energy from the gas was off by 0.38 eV on average (70% of their mean size), and too low in 16. Against seven measured activation energies of eliminations from silanes, halodisilanes and germanes in the gas, r²SCAN+rVV10 with zero-point terms was off by 0.18 eV on average (8%), and missed our mark on the changes between like reactions (0.28 eV off, or about 100% of their mean size). On those molecules ωB97M-V (7%) and CCSD(T) (5%) met our marks. The highest step of one atom's removal didn't predict the measured activation energies of eight whole etches of Si and SiO₂, and missed our mark. Three of those, all by halogens or their atoms, had a stage for which no path to a stable product was found, and the other five were off by 0.8 eV on average (about 80%). These checks, and any counts of repeated searches, are from calculations in our DFT code, another code. The quickest 26 of 28 steps that were searched afresh in both codes had the same sort of outcome, though in one a search found only a part of the path. Their r²SCAN+rVV10 barriers and other energies differed by a mean 0.018 eV (under 2%), and by at most 0.05 eV but for two reaction energies (0.13 and 0.28 eV), whose searches probably found different products. The other 2 weren't compared. RPBE has no dispersion term, so can put a state that dispersion binds, as it does a large adsorbed molecule, far too high. The methods' agreement is therefore also counted without it. A value “on a cluster” is a hybrid's on the slab, corrected to the named method on a cluster that is cut from it, and so isn't independent of that hybrid's."}, {"for": ["Hf", "Sn", "Zr"], "about": "Plane-wave PAW DFT on slabs in VASP 6.6.1, with no zero-point terms. A learned potential proposed the structures, r²SCAN+rVV10 converged them, and any other method is a single point on those. Where 17 saddles from the same search were set against experiments, mostly for small molecules on silicon and metals, r²SCAN+rVV10's energy from the gas was off by 0.38 eV on average (70% of their mean size), and too low in 16. Against seven measured activation energies of eliminations from silanes, halodisilanes and germanes in the gas, r²SCAN+rVV10 with zero-point terms was off by 0.18 eV on average (8%), and missed our mark on the changes between like reactions (0.28 eV off, or about 100% of their mean size). On those molecules ωB97M-V (7%) and CCSD(T) (5%) met our marks. The highest step of one atom's removal didn't predict the measured activation energies of eight whole etches of Si and SiO₂, and missed our mark. Three of those, all by halogens or their atoms, had a stage for which no path to a stable product was found, and the other five were off by 0.8 eV on average (about 80%). These checks, and any counts of repeated searches, are from calculations in our DFT code, another code. The quickest 26 of 28 steps that were searched afresh in both codes had the same sort of outcome, though in one a search found only a part of the path. Their r²SCAN+rVV10 barriers and other energies differed by a mean 0.018 eV (under 2%), and by at most 0.05 eV but for two reaction energies (0.13 and 0.28 eV), whose searches probably found different products. The other 2 weren't compared. RPBE has no dispersion term, so can put a state that dispersion binds, as it does a large adsorbed molecule, far too high. The methods' agreement is therefore also counted without it."}], "members": [{"member": "Ge", "r²SCAN+rVV10": 0.66, "CCSD(T) on a cluster": 0.76, "HSE06-D3(BJ)": 0.67, "rev-vdW-DF2": 0.6, "RPBE": 0.7, "ωB97M-V on a cluster": 0.75}, {"member": "Hf", "r²SCAN+rVV10": 0.95, "HSE06-D3(BJ)": 0.98, "rev-vdW-DF2": 0.92, "RPBE": 0.92}, {"member": "Sn", "note": "Only a part of the step has a saddle."}, {"member": "Ti", "r²SCAN+rVV10": 0.94, "HSE06-D3(BJ)": 0.93, "rev-vdW-DF2": 0.91, "RPBE": 0.92, "ωB97M-V on a cluster": 0.98}, {"member": "Zr", "note": "The bond may stay as a dative one, so this is an addition across it.", "r²SCAN+rVV10": 0.79, "HSE06-D3(BJ)": 0.79, "rev-vdW-DF2": 0.75, "RPBE": 0.75}], "agreement": {"margin": 0.03, "all methods but CCSD(T) on a cluster and RPBE and ωB97M-V on a cluster": {"on_each_member's_sign": {"agree": 4, "disagree": 0}, "on_each_pair's_order": {"agree": 5, "disagree": 0, "too_close_to_tell": 1}}, "all methods": {"on_each_member's_sign": {"agree": 4, "disagree": 0}, "on_each_pair's_order": {"agree": 5, "disagree": 0, "too_close_to_tell": 1}}, "HSE06-D3(BJ) against r²SCAN+rVV10": {"on_each_member's_sign": {"agree": 4, "disagree": 0}, "on_each_pair's_order": {"agree": 5, "disagree": 0, "too_close_to_tell": 1}, "mean_difference": 0.0075, "mean_absolute_difference_as_percent_of_the_mean_size": 1.5, "mean_absolute_difference_in_changes_between_members_as_percent_of_their_mean_size": 12.7}, "rev-vdW-DF2 against r²SCAN+rVV10": {"on_each_member's_sign": {"agree": 4, "disagree": 0}, "on_each_pair's_order": {"agree": 5, "disagree": 0, "too_close_to_tell": 1}, "mean_difference": -0.04, "mean_absolute_difference_as_percent_of_the_mean_size": 4.8, "mean_absolute_difference_in_changes_between_members_as_percent_of_their_mean_size": 9.8}, "RPBE against r²SCAN+rVV10": {"on_each_member's_sign": {"agree": 4, "disagree": 0}, "on_each_pair's_order": {"agree": 5, "disagree": 0, "too_close_to_tell": 1}, "mean_difference": -0.0125, "mean_absolute_difference_as_percent_of_the_mean_size": 3.9, "mean_absolute_difference_in_changes_between_members_as_percent_of_their_mean_size": 24.5}, "ωB97M-V on a cluster against r²SCAN+rVV10": {"on_each_member's_sign": {"agree": 2, "disagree": 0}, "on_each_pair's_order": {"agree": 1, "disagree": 0}, "mean_difference": 0.065, "mean_absolute_difference_as_percent_of_the_mean_size": 8.1, "mean_absolute_difference_in_changes_between_members_as_percent_of_their_mean_size": 17.9}}}, {"quantity": "the saddle's energy from the gas, in eV", "methods_and_checks": [{"for": ["Ge", "Ti"], "about": "Plane-wave PAW DFT on slabs in VASP 6.6.1, with no zero-point terms. A learned potential proposed the structures, r²SCAN+rVV10 converged them, and any other method is a single point on those. Where 17 saddles from the same search were set against experiments, mostly for small molecules on silicon and metals, r²SCAN+rVV10's energy from the gas was off by 0.38 eV on average (70% of their mean size), and too low in 16. Against seven measured activation energies of eliminations from silanes, halodisilanes and germanes in the gas, r²SCAN+rVV10 with zero-point terms was off by 0.18 eV on average (8%), and missed our mark on the changes between like reactions (0.28 eV off, or about 100% of their mean size). On those molecules ωB97M-V (7%) and CCSD(T) (5%) met our marks. The highest step of one atom's removal didn't predict the measured activation energies of eight whole etches of Si and SiO₂, and missed our mark. Three of those, all by halogens or their atoms, had a stage for which no path to a stable product was found, and the other five were off by 0.8 eV on average (about 80%). These checks, and any counts of repeated searches, are from calculations in our DFT code, another code. The quickest 26 of 28 steps that were searched afresh in both codes had the same sort of outcome, though in one a search found only a part of the path. Their r²SCAN+rVV10 barriers and other energies differed by a mean 0.018 eV (under 2%), and by at most 0.05 eV but for two reaction energies (0.13 and 0.28 eV), whose searches probably found different products. The other 2 weren't compared. RPBE has no dispersion term, so can put a state that dispersion binds, as it does a large adsorbed molecule, far too high. The methods' agreement is therefore also counted without it. A value “on a cluster” is a hybrid's on the slab, corrected to the named method on a cluster that is cut from it, and so isn't independent of that hybrid's."}, {"for": ["Hf", "Sn", "Zr"], "about": "Plane-wave PAW DFT on slabs in VASP 6.6.1, with no zero-point terms. A learned potential proposed the structures, r²SCAN+rVV10 converged them, and any other method is a single point on those. Where 17 saddles from the same search were set against experiments, mostly for small molecules on silicon and metals, r²SCAN+rVV10's energy from the gas was off by 0.38 eV on average (70% of their mean size), and too low in 16. Against seven measured activation energies of eliminations from silanes, halodisilanes and germanes in the gas, r²SCAN+rVV10 with zero-point terms was off by 0.18 eV on average (8%), and missed our mark on the changes between like reactions (0.28 eV off, or about 100% of their mean size). On those molecules ωB97M-V (7%) and CCSD(T) (5%) met our marks. The highest step of one atom's removal didn't predict the measured activation energies of eight whole etches of Si and SiO₂, and missed our mark. Three of those, all by halogens or their atoms, had a stage for which no path to a stable product was found, and the other five were off by 0.8 eV on average (about 80%). These checks, and any counts of repeated searches, are from calculations in our DFT code, another code. The quickest 26 of 28 steps that were searched afresh in both codes had the same sort of outcome, though in one a search found only a part of the path. Their r²SCAN+rVV10 barriers and other energies differed by a mean 0.018 eV (under 2%), and by at most 0.05 eV but for two reaction energies (0.13 and 0.28 eV), whose searches probably found different products. The other 2 weren't compared. RPBE has no dispersion term, so can put a state that dispersion binds, as it does a large adsorbed molecule, far too high. The methods' agreement is therefore also counted without it."}], "members": [{"member": "Ge", "r²SCAN+rVV10": 0.0, "CCSD(T) on a cluster": 0.41, "HSE06-D3(BJ)": 0.23, "rev-vdW-DF2": 0.11, "RPBE": 0.7, "ωB97M-V on a cluster": 0.28}, {"member": "Hf", "r²SCAN+rVV10": -0.11, "HSE06-D3(BJ)": 0.08, "rev-vdW-DF2": 0.02, "RPBE": 0.47}, {"member": "Sn", "note": "Only a part of the step has a saddle."}, {"member": "Ti", "r²SCAN+rVV10": 0.16, "HSE06-D3(BJ)": 0.32, "rev-vdW-DF2": 0.29, "RPBE": 0.82, "ωB97M-V on a cluster": 0.3}, {"member": "Zr", "note": "The bond may stay as a dative one, so this is an addition across it.", "r²SCAN+rVV10": -0.21, "HSE06-D3(BJ)": -0.08, "rev-vdW-DF2": -0.11, "RPBE": 0.35}], "agreement": {"margin": 0.03, "all methods but CCSD(T) on a cluster and RPBE and ωB97M-V on a cluster": {"on_each_member's_sign": {"agree": 2, "disagree": 1, "too_close_to_tell": 1}, "on_each_pair's_order": {"agree": 6, "disagree": 0}}, "all methods": {"on_each_member's_sign": {"agree": 1, "disagree": 2, "too_close_to_tell": 1}, "on_each_pair's_order": {"agree": 5, "disagree": 0, "too_close_to_tell": 1}}, "HSE06-D3(BJ) against r²SCAN+rVV10": {"on_each_member's_sign": {"agree": 2, "disagree": 1, "too_close_to_tell": 1}, "on_each_pair's_order": {"agree": 6, "disagree": 0}, "mean_difference": 0.177, "mean_absolute_difference_as_percent_of_the_mean_size": 147.9, "mean_absolute_difference_in_changes_between_members_as_percent_of_their_mean_size": 27.0}, "rev-vdW-DF2 against r²SCAN+rVV10": {"on_each_member's_sign": {"agree": 2, "disagree": 0, "too_close_to_tell": 2}, "on_each_pair's_order": {"agree": 6, "disagree": 0}, "mean_difference": 0.117, "mean_absolute_difference_as_percent_of_the_mean_size": 97.9, "mean_absolute_difference_in_changes_between_members_as_percent_of_their_mean_size": 9.0}, "RPBE against r²SCAN+rVV10": {"on_each_member's_sign": {"agree": 1, "disagree": 2, "too_close_to_tell": 1}, "on_each_pair's_order": {"agree": 6, "disagree": 0}, "mean_difference": 0.625, "mean_absolute_difference_as_percent_of_the_mean_size": 520.8, "mean_absolute_difference_in_changes_between_members_as_percent_of_their_mean_size": 41.0}, "ωB97M-V on a cluster against r²SCAN+rVV10": {"on_each_member's_sign": {"agree": 1, "disagree": 0, "too_close_to_tell": 1}, "on_each_pair's_order": {"agree": 0, "disagree": 0, "too_close_to_tell": 1}, "mean_difference": 0.21, "mean_absolute_difference_as_percent_of_the_mean_size": 262.5, "mean_absolute_difference_in_changes_between_members_as_percent_of_their_mean_size": 87.5}}}, {"quantity": "the adsorption energy, in eV", "methods_and_checks": [{"for": ["Ge", "Ti"], "about": "Plane-wave PAW DFT on slabs in VASP 6.6.1, with no zero-point terms. A learned potential proposed the structures, r²SCAN+rVV10 converged them, and any other method is a single point on those. Where 17 saddles from the same search were set against experiments, mostly for small molecules on silicon and metals, r²SCAN+rVV10's energy from the gas was off by 0.38 eV on average (70% of their mean size), and too low in 16. Against seven measured activation energies of eliminations from silanes, halodisilanes and germanes in the gas, r²SCAN+rVV10 with zero-point terms was off by 0.18 eV on average (8%), and missed our mark on the changes between like reactions (0.28 eV off, or about 100% of their mean size). On those molecules ωB97M-V (7%) and CCSD(T) (5%) met our marks. The highest step of one atom's removal didn't predict the measured activation energies of eight whole etches of Si and SiO₂, and missed our mark. Three of those, all by halogens or their atoms, had a stage for which no path to a stable product was found, and the other five were off by 0.8 eV on average (about 80%). These checks, and any counts of repeated searches, are from calculations in our DFT code, another code. The quickest 26 of 28 steps that were searched afresh in both codes had the same sort of outcome, though in one a search found only a part of the path. Their r²SCAN+rVV10 barriers and other energies differed by a mean 0.018 eV (under 2%), and by at most 0.05 eV but for two reaction energies (0.13 and 0.28 eV), whose searches probably found different products. The other 2 weren't compared. RPBE has no dispersion term, so can put a state that dispersion binds, as it does a large adsorbed molecule, far too high. The methods' agreement is therefore also counted without it. A value “on a cluster” is a hybrid's on the slab, corrected to the named method on a cluster that is cut from it, and so isn't independent of that hybrid's."}, {"for": ["Hf", "Sn", "Zr"], "about": "Plane-wave PAW DFT on slabs in VASP 6.6.1, with no zero-point terms. A learned potential proposed the structures, r²SCAN+rVV10 converged them, and any other method is a single point on those. Where 17 saddles from the same search were set against experiments, mostly for small molecules on silicon and metals, r²SCAN+rVV10's energy from the gas was off by 0.38 eV on average (70% of their mean size), and too low in 16. Against seven measured activation energies of eliminations from silanes, halodisilanes and germanes in the gas, r²SCAN+rVV10 with zero-point terms was off by 0.18 eV on average (8%), and missed our mark on the changes between like reactions (0.28 eV off, or about 100% of their mean size). On those molecules ωB97M-V (7%) and CCSD(T) (5%) met our marks. The highest step of one atom's removal didn't predict the measured activation energies of eight whole etches of Si and SiO₂, and missed our mark. Three of those, all by halogens or their atoms, had a stage for which no path to a stable product was found, and the other five were off by 0.8 eV on average (about 80%). These checks, and any counts of repeated searches, are from calculations in our DFT code, another code. The quickest 26 of 28 steps that were searched afresh in both codes had the same sort of outcome, though in one a search found only a part of the path. Their r²SCAN+rVV10 barriers and other energies differed by a mean 0.018 eV (under 2%), and by at most 0.05 eV but for two reaction energies (0.13 and 0.28 eV), whose searches probably found different products. The other 2 weren't compared. RPBE has no dispersion term, so can put a state that dispersion binds, as it does a large adsorbed molecule, far too high. The methods' agreement is therefore also counted without it."}], "members": [{"member": "Ge", "r²SCAN+rVV10": -0.66, "CCSD(T) on a cluster": -0.36, "HSE06-D3(BJ)": -0.44, "rev-vdW-DF2": -0.5, "RPBE": 0.12, "ωB97M-V on a cluster": -0.47}, {"member": "Hf", "r²SCAN+rVV10": -1.05, "HSE06-D3(BJ)": -0.9, "rev-vdW-DF2": -0.89, "RPBE": -0.44}, {"member": "Sn", "note": "Its own record lists a doubt.", "r²SCAN+rVV10": -1.17, "HSE06-D3(BJ)": -0.99, "rev-vdW-DF2": -0.97, "RPBE": -0.44}, {"member": "Ti", "r²SCAN+rVV10": -0.78, "HSE06-D3(BJ)": -0.62, "rev-vdW-DF2": -0.62, "RPBE": -0.1, "ωB97M-V on a cluster": -0.68}, {"member": "Zr", "note": "The bond may stay as a dative one, so this is an addition across it.", "r²SCAN+rVV10": -1.0, "HSE06-D3(BJ)": -0.87, "rev-vdW-DF2": -0.85, "RPBE": -0.4}], "agreement": {"margin": 0.03, "all methods but CCSD(T) on a cluster and RPBE and ωB97M-V on a cluster": {"on_each_member's_sign": {"agree": 5, "disagree": 0}, "on_each_pair's_order": {"agree": 9, "disagree": 0, "too_close_to_tell": 1}}, "all methods": {"on_each_member's_sign": {"agree": 4, "disagree": 1}, "on_each_pair's_order": {"agree": 8, "disagree": 0, "too_close_to_tell": 2}}, "HSE06-D3(BJ) against r²SCAN+rVV10": {"on_each_member's_sign": {"agree": 5, "disagree": 0}, "on_each_pair's_order": {"agree": 9, "disagree": 0, "too_close_to_tell": 1}, "mean_difference": 0.168, "mean_absolute_difference_as_percent_of_the_mean_size": 18.0, "mean_absolute_difference_in_changes_between_members_as_percent_of_their_mean_size": 16.3}, "rev-vdW-DF2 against r²SCAN+rVV10": {"on_each_member's_sign": {"agree": 5, "disagree": 0}, "on_each_pair's_order": {"agree": 10, "disagree": 0}, "mean_difference": 0.166, "mean_absolute_difference_as_percent_of_the_mean_size": 17.8, "mean_absolute_difference_in_changes_between_members_as_percent_of_their_mean_size": 7.8}, "RPBE against r²SCAN+rVV10": {"on_each_member's_sign": {"agree": 4, "disagree": 1}, "on_each_pair's_order": {"agree": 9, "disagree": 0, "too_close_to_tell": 1}, "mean_difference": 0.68, "mean_absolute_difference_as_percent_of_the_mean_size": 73.0, "mean_absolute_difference_in_changes_between_members_as_percent_of_their_mean_size": 37.2}, "ωB97M-V on a cluster against r²SCAN+rVV10": {"on_each_member's_sign": {"agree": 2, "disagree": 0}, "on_each_pair's_order": {"agree": 1, "disagree": 0}, "mean_difference": 0.145, "mean_absolute_difference_as_percent_of_the_mean_size": 20.1, "mean_absolute_difference_in_changes_between_members_as_percent_of_their_mean_size": 75.0}}}, {"quantity": "the reaction energy, in eV", "methods_and_checks": [{"for": ["Ge", "Ti"], "about": "Plane-wave PAW DFT on slabs in VASP 6.6.1, with no zero-point terms. A learned potential proposed the structures, r²SCAN+rVV10 converged them, and any other method is a single point on those. Where 17 saddles from the same search were set against experiments, mostly for small molecules on silicon and metals, r²SCAN+rVV10's energy from the gas was off by 0.38 eV on average (70% of their mean size), and too low in 16. Against seven measured activation energies of eliminations from silanes, halodisilanes and germanes in the gas, r²SCAN+rVV10 with zero-point terms was off by 0.18 eV on average (8%), and missed our mark on the changes between like reactions (0.28 eV off, or about 100% of their mean size). On those molecules ωB97M-V (7%) and CCSD(T) (5%) met our marks. The highest step of one atom's removal didn't predict the measured activation energies of eight whole etches of Si and SiO₂, and missed our mark. Three of those, all by halogens or their atoms, had a stage for which no path to a stable product was found, and the other five were off by 0.8 eV on average (about 80%). These checks, and any counts of repeated searches, are from calculations in our DFT code, another code. The quickest 26 of 28 steps that were searched afresh in both codes had the same sort of outcome, though in one a search found only a part of the path. Their r²SCAN+rVV10 barriers and other energies differed by a mean 0.018 eV (under 2%), and by at most 0.05 eV but for two reaction energies (0.13 and 0.28 eV), whose searches probably found different products. The other 2 weren't compared. RPBE has no dispersion term, so can put a state that dispersion binds, as it does a large adsorbed molecule, far too high. The methods' agreement is therefore also counted without it. A value “on a cluster” is a hybrid's on the slab, corrected to the named method on a cluster that is cut from it, and so isn't independent of that hybrid's."}, {"for": ["Hf", "Sn", "Zr"], "about": "Plane-wave PAW DFT on slabs in VASP 6.6.1, with no zero-point terms. A learned potential proposed the structures, r²SCAN+rVV10 converged them, and any other method is a single point on those. Where 17 saddles from the same search were set against experiments, mostly for small molecules on silicon and metals, r²SCAN+rVV10's energy from the gas was off by 0.38 eV on average (70% of their mean size), and too low in 16. Against seven measured activation energies of eliminations from silanes, halodisilanes and germanes in the gas, r²SCAN+rVV10 with zero-point terms was off by 0.18 eV on average (8%), and missed our mark on the changes between like reactions (0.28 eV off, or about 100% of their mean size). On those molecules ωB97M-V (7%) and CCSD(T) (5%) met our marks. The highest step of one atom's removal didn't predict the measured activation energies of eight whole etches of Si and SiO₂, and missed our mark. Three of those, all by halogens or their atoms, had a stage for which no path to a stable product was found, and the other five were off by 0.8 eV on average (about 80%). These checks, and any counts of repeated searches, are from calculations in our DFT code, another code. The quickest 26 of 28 steps that were searched afresh in both codes had the same sort of outcome, though in one a search found only a part of the path. Their r²SCAN+rVV10 barriers and other energies differed by a mean 0.018 eV (under 2%), and by at most 0.05 eV but for two reaction energies (0.13 and 0.28 eV), whose searches probably found different products. The other 2 weren't compared. RPBE has no dispersion term, so can put a state that dispersion binds, as it does a large adsorbed molecule, far too high. The methods' agreement is therefore also counted without it."}], "members": [{"member": "Ge", "note": "It's to the lowest product found, which is at another bond or site than the path. The path's own is -0.18 eV in r²SCAN+rVV10.", "r²SCAN+rVV10": -0.37, "HSE06-D3(BJ)": -0.29, "rev-vdW-DF2": -0.35, "RPBE": -0.11}, {"member": "Hf", "note": "It's to the lowest product found. The path's own is -0.12 eV in r²SCAN+rVV10. The lowest product also has Hf81–O98 and Hf81–O105 formed, and O57–Hf81 parted, which its energy includes.", "r²SCAN+rVV10": -0.33, "HSE06-D3(BJ)": -0.16, "rev-vdW-DF2": -0.27, "RPBE": 0.02}, {"member": "Sn", "note": "Its own record lists a doubt. It's to the lowest product found, which is at another bond or site than the path. The path's own is -0.30 eV in r²SCAN+rVV10. The lowest product also has O77–Sn81 formed, which its energy includes.", "r²SCAN+rVV10": -0.54, "HSE06-D3(BJ)": -0.4, "rev-vdW-DF2": -0.48, "RPBE": -0.13}, {"member": "Ti", "note": "It's to the lowest product found. The path's own is -0.02 eV in r²SCAN+rVV10. The lowest product also has Ti81–O98 formed, and O57–Ti81 parted, which its energy includes.", "r²SCAN+rVV10": -0.07, "HSE06-D3(BJ)": 0.03, "rev-vdW-DF2": -0.02, "RPBE": 0.38}, {"member": "Zr", "note": "The bond may stay as a dative one, so this is an addition across it. It's to the lowest product found, which is at another bond or site than the path. The path's own is -0.25 eV in r²SCAN+rVV10. ", "r²SCAN+rVV10": -0.39, "HSE06-D3(BJ)": -0.25, "rev-vdW-DF2": -0.28, "RPBE": 0.13}], "agreement": {"margin": 0.03, "all methods but RPBE": {"on_each_member's_sign": {"agree": 4, "disagree": 0, "too_close_to_tell": 1}, "on_each_pair's_order": {"agree": 8, "disagree": 0, "too_close_to_tell": 2}}, "all methods": {"on_each_member's_sign": {"agree": 2, "disagree": 2, "too_close_to_tell": 1}, "on_each_pair's_order": {"agree": 7, "disagree": 1, "too_close_to_tell": 2}}, "HSE06-D3(BJ) against r²SCAN+rVV10": {"on_each_member's_sign": {"agree": 4, "disagree": 0, "too_close_to_tell": 1}, "on_each_pair's_order": {"agree": 9, "disagree": 0, "too_close_to_tell": 1}, "mean_difference": 0.126, "mean_absolute_difference_as_percent_of_the_mean_size": 37.1, "mean_absolute_difference_in_changes_between_members_as_percent_of_their_mean_size": 22.0}, "rev-vdW-DF2 against r²SCAN+rVV10": {"on_each_member's_sign": {"agree": 4, "disagree": 0, "too_close_to_tell": 1}, "on_each_pair's_order": {"agree": 8, "disagree": 0, "too_close_to_tell": 2}, "mean_difference": 0.06, "mean_absolute_difference_as_percent_of_the_mean_size": 17.6, "mean_absolute_difference_in_changes_between_members_as_percent_of_their_mean_size": 19.0}, "RPBE against r²SCAN+rVV10": {"on_each_member's_sign": {"agree": 2, "disagree": 2, "too_close_to_tell": 1}, "on_each_pair's_order": {"agree": 7, "disagree": 1, "too_close_to_tell": 2}, "mean_difference": 0.398, "mean_absolute_difference_as_percent_of_the_mean_size": 117.1, "mean_absolute_difference_in_changes_between_members_as_percent_of_their_mean_size": 62.0}}}]}